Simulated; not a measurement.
{"formula": "Sr2Pt4ZnAl3", "space_group": "P-4m2", "property": "electric field gradients and quadrupole couplings", "method": {"name": "r²SCAN", "program": "dft", "known_error": "These runs use's own PAW data, which differ from the ground state's."}, "notes": ["The gradients are for atoms at rest. Vzz is the tensor's principal value of largest size. A coupling is the size of eQVzz/h, for the isotope's tabulated quadrupole moment Q (Stone, IAEA, INDC(NDS)-0833, 2021). A site's number counts its element's sites in the structure's order.", "Spin–orbit coupling is left out, which can move the gradients at and beside Pt. In our tests it moved some heavy elements' by next to nothing, and Bi's in Bi₂Se₃ by over half."], "structure": {"cell": {"a": 4.414, "c": 10.097}, "sites": [["Sr", "2g", 0, 0.5, 0.2483], ["Pt", "1a", 0, 0, 0], ["Pt", "1b", 0.5, 0.5, 0], ["Pt", "2g", 0, 0.5, 0.6308], ["Zn", "1c", 0.5, 0.5, 0.5], ["Al", "1d", 0, 0, 0.5], ["Al", "2g", 0, 0.5, 0.8802]], "relaxed_in": "r²SCAN", "starting_structure": "a calculated one from the Alexandria database"}, "values": {"sites": {"Sr": {"Vzz_1e21_V_per_m2": -1.54, "asymmetry": 0.67, "isotope": "87Sr", "quadrupole_coupling_size_MHz": 11.3, "highest_NQR_line_MHz": 1.82}, "Pt1": {"Vzz_1e21_V_per_m2": 20.7, "asymmetry": 0.0, "Vzz_axis": "along c"}, "Pt2": {"Vzz_1e21_V_per_m2": 20.1, "asymmetry": 0.0, "Vzz_axis": "along c"}, "Pt3": {"Vzz_1e21_V_per_m2": -10.9, "asymmetry": 0.7, "Vzz_axis": "along c (towards a neighbouring Al)"}, "Zn": {"Vzz_1e21_V_per_m2": 3.43, "asymmetry": 0.0, "isotope": "67Zn", "quadrupole_coupling_size_MHz": 10.1, "highest_NQR_line_MHz": 3.04}, "Al1": {"Vzz_1e21_V_per_m2": null}, "Al2": {"Vzz_1e21_V_per_m2": -1.14, "asymmetry": 0.04, "isotope": "27Al", "quadrupole_coupling_size_MHz": 4.02, "highest_NQR_line_MHz": 1.21}}}, "ground_state": {"method": "r²SCAN", "program": "dft", "energy_above_hull_meV_per_atom": 1, "magnetic_order": "none"}, "notes_on_the_results": {"notes": ["In 10²¹ V/m², Vzz comes out as −0.02 (asymmetry 0.00) at Al1. That isn't given as a value, since it changes much with the k-points.", "By Löwdin's projections in the DFT code, Pt1's d orbitals hold 9.10 electrons, and dxy + dx²−y² − (dxz + dyz)/2 − dz² is −0.09, with z along the axis of Vzz; Pt2's d orbitals hold 9.10 electrons, and dxy + dx²−y² − (dxz + dyz)/2 − dz² is −0.08, with z along the axis of Vzz; Pt3's d orbitals hold 9.18 electrons, and dxy + dx²−y² − (dxz + dyz)/2 − dz² is +0.05, with z along the axis of Vzz. These counts move charge from anions to cations, so they compare only between sites with like neighbours, and to about 0.03 electron. A positive imbalance makes Vzz more positive, but uneven p orbitals, which aren't counted, often outweigh it.", "The gradient at Pt1, Pt2 and Pt3 is what is left of large parts that cancel.", "At Sr, Zn and Al2, a coarser mesh of k-points may change the gradient by up to a quarter, or by 0.04 × 10²¹ V/m² where it is small.", "We haven't compared a gradient at Pt1, Pt2 and Pt3 with measurement, so the known error doesn't cover it."]}, "run_times": {"this_property": ["r²SCAN single point with electric field gradients (10 atoms, 2,028 k-points): 1.9 min on 4 vCPUs (Intel Xeon).", "r²SCAN single point with electric field gradients on a coarser k-mesh as a check (10 atoms, 968 k-points): 1.9 min on 4 vCPUs (Intel Xeon).", "r²SCAN single point (10 atoms, 432 k-points): 28 s on 4 vCPUs (AMD EPYC).", "Together these used 17 vCPU-minutes."]}}